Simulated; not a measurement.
{"formula": "Sr3SnO", "space_group": "Pm-3m", "property": "vacancy", "of": {"defect": "Sr vacancy", "charge": 0}, "method": {"name": "r²SCAN+rVV10 supercell, relaxed in a fixed cell", "program": "dft", "known_error": "In 25 pure metals the vacancy's energy was 0.3 eV from the measured one on average and up to 1.1 eV off; no alloy or metallic compound was checked, and of magnetic compounds only two oxides, whose O vacancies were 0.3 and 0.9 eV too high."}, "notes": ["The values leave out spin–orbit coupling."], "caution": "The crystal's structure or ground state is in some doubt; see the notes after the results.", "structure": {"cell": {"a": 5.122}, "sites": [["Sr", "3c", 0, 0.5, 0.5], ["Sn", "1a", 0, 0, 0], ["O", "1b", 0.5, 0.5, 0.5]], "relaxed_in": "r²SCAN+rVV10", "starting_structure": "a calculated one from the Materials Project"}, "values": {"formation_energy_with_its_atom_put_in_its_element_eV": null, "element_as": null, "change_of_net_moment_muB": null}, "ground_state": {"method": "r²SCAN+rVV10", "program": "dft", "energy_above_hull_meV_per_atom": 0, "magnetic_order": "none"}, "notes_on_the_results": {"notes": ["Its energy isn't settled. The electrons or holes that it frees crowd the bands of so small a supercell, which can make its energy far too high. In a supercell of 50 atoms that repeats every 11.5 Å, the calculation gave 2.12 eV for the vacancy, against fcc Sr (space group Fm-3m, ferromagnetic in r²SCAN+rVV10, unlike the real metal; the moments lower it by about 8 meV per atom). A lone vacancy's energy in this crystal may be very different, so nothing here counts as a value. A learned potential (PET-OMat) gave DFT its first guess.", "The remaining notes are on the crystal's structure and ground state.", "The ground state's bands, in r²SCAN+rVV10, touch or overlap only slightly, and that functional can close a real gap."]}, "run_times": {"this_property": ["The learned potential PET-OMat, relaxations of a supercell with a vacancy (49 atoms, 1 defect position): 20 s on 16 vCPUs (Intel Xeon).", "r²SCAN+rVV10 relaxation in a fixed cell, 2 runs (18 k-points): 2.7 min (49 atoms, 3 steps) and 3.3 min (50 atoms, 4 steps) on 16 vCPUs.", "r²SCAN+rVV10 single point, 3 runs: from 29 s (5 atoms, 1,200 k-points) to 4.4 min (49 atoms, 120 k-points) on 16 vCPUs, summing to 6.8 min.", "r²SCAN+rVV10 single point (5 atoms, 180 k-points): 16 s on 4 vCPUs (Intel Xeon).", "Together these used 3.5 vCPU-hours.", "Its runs, timed or not, include those on the perfect crystal, but not any shared ones behind its element's energy."]}}